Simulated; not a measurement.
{"step": "AlHBr* → AlH* + Br*", "face": "Al₃Sc(111)", "about": "Part of a network of reactions for the thermal atomic layer deposition of Al3Sc on itself. The slab was cut from the crystal at rev-vdW-DF2's lattice (a = 4.094 Å), and is 7.3 Å thick, with its lowest 50% of atoms held and Al and Sc outermost. In rev-vdW-DF2 it had the lowest surface energy of 9 endings of 5 low-index faces that aren't polar, each in its smallest cell, at chemical potentials midway between those of the film's equilibria with its two neighbouring solids. In rev-vdW-DF2's tests of this slab with Cl, CO and an adatom, a finer k-mesh than the energies' moved an energy of adsorption by up to 0.03 eV (2.3%), a wider cell (where the site was the same) by 0.04 eV (2.8%), and more held layers by 0.11 eV (7.6%), where the percentages are of those energies' mean size.", "method": "Plane-wave PAW DFT in our DFT code. rev-vdW-DF2 made the structures and vibrations, from starts that learned potentials proposed, and r²SCAN+rVV10, optB88-vdW and RPBE are single points on those structures. optB88-vdW is close kin to rev-vdW-DF2, so their agreement shows little, and RPBE has no dispersion, so it binds large fragments too weakly. A star marks what is adsorbed. Each fragment is alone in its cell on a clean face, where a film that grows is crowded and rough. Energies are electronic, with no zero-point energy unless they say so. The slab is Al48Sc16, with its lowest 32 atoms held, in a cell of 1.16 nm² by 25 Å, with a dipole correction. Its k-mesh is 2×2 shifted for structures and 3×3 shifted for energies, which are extrapolated from a Gaussian smearing of 0.2 eV. Each energy had a search for lower electronic states. rev-vdW-DF2's also tested for a magnet, and the other methods have spin only where it found one. Wavenumbers are with the slab held still, so by the reduced mass the stretch of a bond to one of its atoms is too low, by up to about half where that atom is much the lighter. Reactants and products are each at their lowest found, and apart, from runs that aren't among those timed here. Atoms count as bonded within 1.22 times the sum of their covalent radii plus 0.1 Å, and hollows of different stacking aren't told apart.", "search": "The learned potential PET-MAD began 18 scans and 40 guesses with the bonds half made, and refined the lowest, which it also tried at 24 other places. Another learned potential climbed from 32 copies of the lowest tops. DFT tried 3 of the lowest paths, and a lower one may exist. Moves between sites and conformers are taken to be faster than the step. One calculator jumped between all these structures, which is the likely cause of any warning on its trajectory's energy.", "known_errors": ["Against 15 barriers of small molecules on Ru, Rh, Ir and NiAl, derived from measurements (three are those of functionals that match molecular beams, one of them RPBE), the mean absolute error was 0.41 eV (46% of the mean size) in rev-vdW-DF2, 0.50 (55%) in r²SCAN+rVV10, 0.35 (39%) in optB88-vdW and 0.16 (18%) in RPBE. On average rev-vdW-DF2 put the 7 from the gas 0.56 eV (77%) too low, the 5 splittings on the surface 0.29 eV (31%) too low and the 3 recombinations 0.28 eV (22%) too high. In rev-vdW-DF2, 29 differences between them of over 0.2 eV (0.87 on average) were 58% off, and 86% had the right sign. So rev-vdW-DF2 missed our pass mark (0.2 eV and 25%, with differences under 50% off and 85% right in sign). RPBE met it. Trends between faces are barely tested. No measured case had a halogen, a precursor or a large ligand, or was on Mo or a silicide.", "In all 26 whole reactions that were checked against tabulated enthalpies (of metal halides, carbonyls and RuO₄), all four methods put the way from the gaseous precursor to the film too far uphill, by a mean 1.6 to 1.9 eV a molecule (47% to 57% of the mean size). Their spread doesn't show this error, and how it's shared among the steps is unknown.", "A random 162 steps were searched again on PET-MAD alone, about three times as hard and from another seed. In rev-vdW-DF2 its top was over 0.1 eV lower (about 14% of a typical barrier) in 24, and that much higher in 11. Only 10 of the lower ones were converged saddles that lead to the products, and those were at most 0.5 eV lower.", "As a test of the program alone, VASP made r²SCAN+rVV10 single points on the same structures for 1099 steps of smaller fragments without spin. Its barriers differed from our DFT code's by a mean 0.004 eV (0.6% of their mean size), and by at most 0.03."], "outcome": "The top is a saddle that was converged on DFT's forces, with a negative curvature along its mode. DFT relaxations from its two sides gave the structures before and after it. Those could stop at 0.05 eV/Å, so either may be a shelf and no true minimum.", "top_above_the_reactants_eV": {"rev-vdW-DF2": 0.23, "r²SCAN+rVV10": 0.25, "optB88-vdW": 0.21, "RPBE": 0.35, "range": "0.14 eV, 54% of their mean size (0.04 eV without RPBE)"}, "reaction_energy_eV": {"rev-vdW-DF2": -0.03, "r²SCAN+rVV10": -0.08, "optB88-vdW": -0.02, "RPBE": 0.13, "range": "0.21 eV, of values near zero (0.06 eV without RPBE)", "signs": "differ, but only by RPBE's"}, "rates": {"about": "By transition-state theory, at kT/h over the highest in free energy of the top and the two sides, with no tunnelling, diffusion or count of equivalent paths. Where two fragments meet, a constant is per site, and is to be multiplied by both coverages. The adsorbate's atoms vibrate harmonically on a rigid slab, with imaginary modes and those under 50 cm⁻¹ raised to that, which understates the entropy of what is loosely bound.", "°C": [200, 300, 400], "forward": {"rev-vdW-DF2_zero_point_change_to_the_top_eV": -0.03, "rev-vdW-DF2_prefactor_over_the_top_at_300_°C_per_s": "3.9e+12", "log10_rate_constant_per_s": {"rev-vdW-DF2": [10.4, 10.8, 11.1], "r²SCAN+rVV10": [10.2, 10.7, 11.0], "optB88-vdW": [10.6, 11.0, 11.3], "RPBE": [9.1, 9.8, 10.2], "range": [1.5, 1.2, 1.1], "range_without_RPBE": [0.4, 0.3, 0.3]}}, "backward": {"rev-vdW-DF2_zero_point_change_to_the_top_eV": 0.0, "rev-vdW-DF2_prefactor_over_the_top_at_300_°C_per_s": "2.7e+12", "log10_rate_constant_per_s": {"rev-vdW-DF2": [9.7, 10.2, 10.5], "r²SCAN+rVV10": [8.9, 9.5, 10.0], "optB88-vdW": [10.0, 10.4, 10.7], "RPBE": [10.1, 10.5, 10.8], "range": [1.2, 1.0, 0.8], "range_without_RPBE": [1.1, 0.9, 0.7]}}}, "in_rev-vdW-DF2": {"apart": {"AlHBr*": "Al to 2 Al and 1 Sc; H to 1 Sc", "AlH*": "Al to 3 Al", "Br*": "Br to 2 Al and 1 Sc"}, "along_the_path": {"before": {"eV_against_the_top_on_the_structures_mesh": -0.19, "parting_Al1–Br2_Å": 2.45, "bonded": "Al to 2 Al and 1 Sc; Br to 1 Sc"}, "top": {"eV_against_the_top_on_the_structures_mesh": 0.0, "parting_Al1–Br2_Å": 3.3, "bonded": "Al to 3 Al and 1 Sc; Br to 1 Sc"}, "after": {"eV_against_the_top_on_the_structures_mesh": -0.2, "parting_Al1–Br2_Å": 4.94, "bonded": "Al to 3 Al; Br to 2 Al and 1 Sc"}}, "at_the_top": {"bonds_to_the_slab_Å": {"Al1–Al(s)": [2.56, 2.57, 2.74], "Al1–Sc(s)": [3.42], "Br2–Sc(s)": [2.53]}, "own_bonds_Å": {"Al1–H3": 1.58}, "bader_charge_e": "not given, as its basins were doubtful", "work_function_eV": {"clean": 4.43, "with_it": 4.89}, "d_band_centre_of_the_bonded_atoms_when_clean_eV": 1.95, "largest_move_of_a_slab_atom_Å": 0.3, "wavenumbers_cm-1": "35i 23 73 159 173 272 370 423 1881", "structure_Å": "Al1 0.00 0.00 1.75; Br2 0.00 -3.18 2.63; H3 0.00 0.28 3.30; Sc(s) 0.00 -3.00 0.10; Al(s) 0.00 2.06 -0.07; Al(s) 1.62 -0.59 -0.15; Al(s) -1.61 -0.58 -0.16"}}, "run_times": ["a search for a fragment's poses with the learned potential PET-MAD (67 atoms): 209 s on 16 vCPUs (AMD EPYC).", "a search for a step's saddles with the learned potential PET-MAD (67 atoms): 533 s on 16 vCPUs (AMD EPYC).", "rev-vdW-DF2 search for a saddle and its ends in our DFT code, with the learned potential PET-MAD choosing the steps, 2 runs (67 atoms): 250 to 304 s each on 16 vCPUs (AMD EPYC).", "rev-vdW-DF2 relaxation of a slab in our DFT code (64 atoms): 17 s on 16 vCPUs (AMD EPYC).", "rev-vdW-DF2 single point on a slab in our DFT code, with a search for lower electronic states, 3 runs (64 to 67 atoms): 14 to 150 s each on 16 vCPUs (AMD EPYC).", "r²SCAN+rVV10 single point on a slab in our DFT code, with a search for lower electronic states, 2 runs (64 to 67 atoms): 58 to 59 s each on 16 vCPUs (AMD EPYC).", "optB88-vdW single point on a slab in our DFT code, with a search for lower electronic states, 2 runs (64 to 67 atoms): 23 to 24 s each on 16 vCPUs (AMD EPYC).", "RPBE single point on a slab in our DFT code, with a search for lower electronic states, 2 runs (64 to 67 atoms): 12 to 24 s each on 16 vCPUs (AMD EPYC).", "searches for saddles and their ends with a learned potential, and not DFT (67 atoms): 14 s on one shared H100.", "rev-vdW-DF2 force constants of an adsorbate by finite differences in our DFT code (67 atoms): 147 s on 16 vCPUs (AMD EPYC)."]}